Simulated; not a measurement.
{"formula": "Hf2ZrNi2Rh2As4", "space_group": "Pm", "property": "electric field gradients and quadrupole couplings", "method": {"name": "r²SCAN", "program": "our DFT code", "known_error": "In our tests on 74 crystals, 83 quadrupole couplings of various elements lay typically 10% from the measured ones, and within 25% four times in five, though small ones can be far off."}, "notes": ["The gradients are for atoms at rest. Vzz is the tensor's principal value of largest size. A coupling is the size of eQVzz/h, for the isotope's tabulated quadrupole moment Q (Stone, IAEA, INDC(NDS)-0833, 2021). A site's number counts its element's sites in the structure's order.", "Spin–orbit coupling is left out, which can move the gradients at and beside Hf. In our tests it moved some heavy elements' by next to nothing, and Bi's in Bi₂Se₃ by over half."], "caution": "Some of these results are doubtful; see the notes after them.", "values": {"sites": {"Hf1": {"Vzz_1e21_V_per_m2": -11.7, "asymmetry": 0.02, "isotope": "177Hf", "quadrupole_coupling_size_MHz": 950, "highest_NQR_line_MHz": 204}, "Hf2": {"Vzz_1e21_V_per_m2": -10.9, "asymmetry": 0.93, "isotope": "177Hf", "quadrupole_coupling_size_MHz": 889, "highest_NQR_line_MHz": 173}, "Zr": {"Vzz_1e21_V_per_m2": -1.55, "asymmetry": 0.23, "isotope": "91Zr", "quadrupole_coupling_size_MHz": 6.58, "highest_NQR_line_MHz": 1.96}, "Ni1": {"Vzz_1e21_V_per_m2": -1.96, "asymmetry": 0.31, "isotope": "61Ni", "quadrupole_coupling_size_MHz": 7.67, "highest_NQR_line_MHz": 3.89}, "Ni2": {"Vzz_1e21_V_per_m2": 2.0, "asymmetry": 0.19, "isotope": "61Ni", "quadrupole_coupling_size_MHz": 7.82, "highest_NQR_line_MHz": 3.94}, "Rh1": {"Vzz_1e21_V_per_m2": -3.8, "asymmetry": 0.65}, "Rh2": {"Vzz_1e21_V_per_m2": 2.37, "asymmetry": 0.57}, "As1": {"Vzz_1e21_V_per_m2": -12.6, "asymmetry": 0.48, "Vzz_axis": "towards a neighbouring Hf", "isotope": "75As", "quadrupole_coupling_size_MHz": 94.5, "highest_NQR_line_MHz": 49.1}, "As2": {"Vzz_1e21_V_per_m2": 2.86, "asymmetry": 0.73, "Vzz_axis": "at 72° to its shortest bond (to Ni)", "isotope": "75As", "quadrupole_coupling_size_MHz": 21.5, "highest_NQR_line_MHz": 11.7}, "As3": {"Vzz_1e21_V_per_m2": 2.9, "asymmetry": 0.65, "Vzz_axis": "towards a neighbouring Ni", "isotope": "75As", "quadrupole_coupling_size_MHz": 21.8, "highest_NQR_line_MHz": 11.6}, "As4": {"Vzz_1e21_V_per_m2": 10.1, "asymmetry": 0.05, "Vzz_axis": "towards a neighbouring Rh", "isotope": "75As", "quadrupole_coupling_size_MHz": 75.9, "highest_NQR_line_MHz": 38.0}}}, "structure": {"cell": {"a": 6.459, "b": 3.848, "c": 7.35, "beta": 90.33}, "sites": [["Hf", "1a", 0, 0, 0], ["Hf", "1b", 0.4532, 0.5, 0.5142], ["Zr", "1a", 0.5203, 0, 0.1448], ["Ni", "1a", 0.6059, 0, 0.7702], ["Ni", "1b", 0.3431, 0.5, 0.884], ["Rh", "1a", 0.1423, 0, 0.3881], ["Rh", "1b", 0.8153, 0.5, 0.257], ["As", "1a", 0.2345, 0, 0.712], ["As", "1a", 0.7622, 0, 0.4744], ["As", "1b", 0.218, 0.5, 0.1922], ["As", "1b", 0.7243, 0.5, 0.9167]], "relaxed_in": "r²SCAN", "starting_structure": "a calculated one from the Open Quantum Materials Database"}, "ground_state": {"method": "r²SCAN", "program": "our DFT code", "energy_above_hull_meV_per_atom": 73, "magnetic_order": "none"}, "notes_on_the_results": {"notes": ["By Löwdin's projections, As1's p orbital along the axis of Vzz holds 1.35 electrons, and the two across it 1.24 each on average; As3's p orbital along the axis of Vzz holds 1.27 electrons, and the two across it 1.26 each on average; As4's p orbital along the axis of Vzz holds 1.20 electrons, and the two across it 1.32 each on average. These counts move charge from anions to cations, so they compare only between sites with like neighbours, and to about 0.03 electron. In our tests an imbalance of under 0.2 electron followed the gradient poorly.", "The gradient at Ni1 and Ni2 is less sure than the known error says. In our repeats of gradients over 0.3 × 10²¹ V/m² that passed our other checks, our DFT code's and VASP's sizes differed by over a quarter at 17 of 48 sites of Ni and 12 of 44 of Ir, against 4% of all others.", "At Hf1, Hf2, Zr, Ni1, Ni2, Rh1 and Rh2, a coarser mesh of k-points may change the gradient by up to a quarter, or by 0.04 × 10²¹ V/m² where it is small.", "Where the asymmetry is near 1, Vzz's sign and axis say little."]}, "run_times": {"this_property": ["Our DFT code, r²SCAN single point with electric field gradients, 2 runs (11 atoms): 34 s (480 k-points) and 49 s (1,008 k-points) on 16 vCPUs (AMD EPYC).", "Our DFT code, r²SCAN single point (11 atoms, 480 k-points): 41 s on 16 vCPUs (AMD EPYC).", "Together these used 33 vCPU-minutes."]}}